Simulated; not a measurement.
{"formula": "LiEuPSe4", "space_group": "Ama2", "property": "magnetic ordering temperature, exchange couplings and magnons", "method": {"name": "r²SCAN+U (U = 5.4 eV on Eu) linear response, with a classical Monte Carlo", "program": "The DFT code and UppASD 6.0.2", "known_error": "It gave 0.5 to 2.9 times the measured one, and came within a quarter for none."}, "notes": ["The spins are turned slightly, with all the electrons free to relax, and the energy is mapped on E = −Σ J e·e over pairs of unit vectors, so a positive J favours parallel spins.", "The magnons are from linear spin-wave theory without anisotropy.", "The Curie–Weiss temperature is much rougher than an ordering temperature, and can have the wrong sign where couplings compete.", "A coupling's neighbours are the number of such pairs that an atom of its first site has, on average.", "With the same couplings, quantum spins S would have mean-field and Curie–Weiss temperatures (S + 1)/S times as large as these classical ones.", "The model leaves out the spins' dipolar energy, which matters where they order at a few kelvin.", "With a U the couplings and magnons may still be too strong. Classical spins order too low, which can hide that in the temperature.", "The remaining notes are on the crystal's structure and ground state.", "A real form can lie above another if it is made at high pressure or temperature. DFT can also misrank two forms, as r²SCAN puts rutile above anatase, and hcp Co above bcc.", "r²SCAN can make the volume of a compound of divalent Eu 5% too small.", "r²SCAN puts europium's filled 4f states too high, so the real gap may be much wider than r²SCAN's.", "r²SCAN+rVV10 can choose the wrong magnetic order, or give one to a crystal that really has none."], "caution": "The crystal's structure or ground state is in some doubt; see the notes after the results.", "values": {"neel_temperature_K": 2.9, "mean_field_temperature_K": 3.8, "curie_weiss_temperature_K": -1.7, "model_keeps_the_order": true, "magnon_bandwidth_meV": 0.35, "fastest_magnon_speed_km_per_s": 0.15, "slowest_magnon_speed_km_per_s": 0.11, "mean_spins_with_what_they_induce_μB": {"Eu": 7.0}, "chief_couplings": [{"pair": "Eu–Eu", "distance_Å": 4.88, "neighbours": 2, "spins": "parallel", "J_meV": 0.12}, {"pair": "Eu–Eu", "distance_Å": 6.14, "neighbours": 4, "spins": "opposed", "J_meV": -0.14}, {"pair": "Eu–Eu", "distance_Å": 7.84, "neighbours": 4, "spins": "opposed", "J_meV": -0.04}, {"pair": "Eu–Eu", "distance_Å": 7.84, "neighbours": 4, "spins": "opposed", "J_meV": -0.01}]}, "structure": {"cell": {"a": 9.756, "b": 9.84, "c": 7.331}, "sites": [["Li", "4a", 0, 0, 0], ["Eu", "4a", 0, 0, 0.4737], ["P", "4b", 0.25, 0.2097, 0.9842], ["Se", "4b", 0.25, 0.0231, 0.1605], ["Se", "4b", 0.25, 0.3909, 0.1619], ["Se", "8c", 0.0594, 0.209, 0.8175]], "relaxed_in": "r²SCAN+rVV10", "starting_structure": "a calculated one from the Materials Project"}, "ground_state": {"method": "r²SCAN+rVV10", "program": "dft", "energy_above_hull_meV_per_atom": 70, "magnetic_order": "antiferromagnetic"}, "notes_on_the_results": {"notes": ["Europium's couplings are weak, so they can be sensitive to the PAW data, to the U, and to the orbitals on which that acts, which here are orthogonalised pseudo-atomic ones.", "In this calculation it is an insulator.", "All of one atom's couplings add up to: Eu +0.98 meV. In such a sum each counts as positive where it favours this order. The model fades them out between 7 and 14 Å, and each sum is of the faded ones, though the chief couplings are given whole. In the model, parallel spins lie 0.70 meV per spin above this order, with the structure held.", "In the model this order is stable against every small turn, so no spiral, canting or other order lies lower.", "The response is on a k-mesh of 36 points, with a smearing of 0.05 eV.", "The remaining notes are on the crystal's structure and ground state.", "Another structure of this formula, one built by analogy with a form of LiEuPS₄, in space group I4_1/acd, lies 42 meV per atom below the crystal."]}, "run_times": {"this_property": ["r²SCAN+U single point (28 atoms, 24 k-points, spin-polarised, light settings): 19 s on 16 vCPUs (AMD EPYC).", "r²SCAN+U single point with exchange couplings (28 atoms, 36 k-points, spin-polarised): 9.7 min on 16 vCPUs (Intel Xeon).", "UppASD, classical Heisenberg Monte Carlo temperature scan with the model's ground state and spin waves (4 spins and 136 couplings per cell, supercells of some thousands of spins): 89 s on 2 vCPUs (AMD EPYC).", "Together these used 2.7 vCPU-hours."]}}